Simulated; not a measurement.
{"formula": "Sr2Mo2O5N", "space_group": "Pmmm", "property": "plasma frequency and Fermi velocity", "method": {"name": "r²SCAN+U (U = 2.7 eV on Mo)", "program": "The DFT code and BoltzTraP2 26.3.1", "known_error": "In our tests on 28 metals, its plasma frequencies missed the measured ones by 13% in the median and were mostly too high, most of all in the magnets Fe and FeSn, at 1.7 and 2.6 times the measured."}, "notes": ["BoltzTraP2 interpolated the bands from 369 irreducible k-points. The sums over the Fermi surface are at 300 K, without spin–orbit coupling. The plasma frequency is Drude's, unscreened. All electrons are taken to have one mean free path λ, which isn't calculated. Correlations that make electrons heavier are left out.", "These figures depend on the U, and this method can leave a real Mott insulator metallic.", "These are the figures of the magnetic order that is given, and can change much with that order.", "The remaining notes are on the crystal's structure and ground state.", "r²SCAN+U can choose the wrong magnetic order, or give one to a crystal that really has none."], "caution": "Some of these results are doubtful; see the notes after them.", "structure": {"cell": {"a": 3.941, "b": 4.059, "c": 7.982}, "sites": [["Sr", "2q", 0, 0, 0.257], ["Mo", "1f", 0.5, 0.5, 0], ["Mo", "1h", 0.5, 0.5, 0.5], ["O", "1b", 0.5, 0, 0], ["O", "1d", 0.5, 0, 0.5], ["O", "1e", 0, 0.5, 0], ["O", "2t", 0.5, 0.5, 0.2482], ["N", "1g", 0, 0.5, 0.5]], "relaxed_in": "r²SCAN+U (U = 2.7 eV on Mo)", "starting_structure": "a calculated one from the Open Quantum Materials Database"}, "values": {"plasma_frequency_eV": 3.38, "rms_fermi_velocity_1e5_m_per_s": 5.27, "resistivity_times_mean_free_path_1e-16_ohm_m2": 23.2, "lowest_plasma_frequency_eV": 0.19, "highest_plasma_frequency_eV": 4.64, "resistivity_times_mean_free_path_along_best_axis_1e-16_ohm_m2": 13.6, "resistivity_times_mean_free_path_along_worst_axis_1e-16_ohm_m2": null}, "ground_state": {"method": "r²SCAN+U", "program": "dft", "energy_above_hull_meV_per_atom": 60, "magnetic_order": "antiferromagnetic"}, "notes_on_the_results": {"notes": ["The plasma frequency is 4.64 eV along a, 3.55 along c and 0.19 along b, with a root mean square of 3.38. On their own k-mesh, these sums have 0.20 states per eV and atom at the Fermi level.", "The resistivity times λ is 13.6 × 10⁻¹⁶ Ω m² along a, 18.1 along c and 6100 along b, with a harmonic mean of 23.2. A product of over 999 isn't given as a value, since it is only rough, and the k-mesh's noise can make it far too low.", "A plasma frequency under 0.2 eV may be mostly the k-mesh's noise.", "The remaining notes are on the crystal's structure and ground state.", "Another structure of this formula, one from OQMD in space group P4/mmm, lies 52 meV per atom below the crystal.", "The crystal comes out as a metal with its U, which suits insulators: a U favours moments, and an order of charges or orbitals that would open a gap can be missed."]}, "run_times": {"this_property": ["r²SCAN+U single point with band energies, 5 runs (20 atoms, 350 k-points, spin-polarised): from 24 s (bands at 150 k-points) to 40 s (bands at 320 k-points) on 16 vCPUs, summing to 2.6 min.", "BoltzTraP2, band interpolation and Boltzmann transport, 3 runs (20 atoms): from 3 s (12 bands, 150 irreducible k-points) to 4 s (10 bands, 369 irreducible k-points) on 4 vCPUs (AMD EPYC), summing to 11 s.", "Together these used 43 vCPU-minutes."]}}